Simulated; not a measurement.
{"formula": "AlTe", "space_group": "P6_3/mmc", "property": "effective masses", "method": {"name": "r²SCAN+rVV10 without spin–orbit coupling or phonons, as the bare bands' conductivity masses, averaged over each edge's carriers at 300 K", "program": "The DFT code and BoltzTraP2 26.3.1", "known_error": "In our tests against HSE06 with spin–orbit coupling, r²SCAN's mean masses were 8% off for the electrons of 12 semiconductors and 13% off for the holes of nine, which were mostly too light."}, "notes": ["A carrier's mass is the harmonic mean over directions.", "The distance to the next band is the least at one k-point, among the states within 0.1 eV of the edge.", "Spin–orbit coupling on its heavy atoms can change the masses markedly.", "The remaining notes are on the crystal's structure and ground state.", "Without spin–orbit coupling, a narrow gap in r²SCAN+rVV10 of a compound of Sb, Te, Hg or Tl can be too wide as well as too narrow."], "caution": "Some of these results are doubtful; see the notes after them.", "values": {"electron_mass_mₑ": 0.44, "electron_masses_by_direction_mₑ": {"in the ab plane": 0.4, "along c": 0.56}, "electron_density_of_states_mass_mₑ": 0.89, "effective_density_of_conduction_states_at_300_K_per_cm3": 2.1e+19, "conduction_bottom_at": "K", "distance_to_the_next_conduction_band_eV": 0.24, "hole_mass_mₑ": 0.42, "hole_masses_by_direction_mₑ": {"in the ab plane": 1.5, "along c": 0.17}, "hole_density_of_states_mass_mₑ": 0.73, "effective_density_of_valence_states_at_300_K_per_cm3": 1.6e+19, "valence_top_at": "Γ", "distance_to_the_next_valence_band_eV": 0.95}, "structure": {"cell": {"a": 4.08, "c": 17.404}, "sites": [["Al", "4f", "1/3", "2/3", 0.1764], ["Te", "4f", "1/3", "2/3", 0.6035]], "relaxed_in": "r²SCAN+rVV10", "starting_structure": "a calculated one, made by putting other elements into a structure from the Materials Project or the Crystallography Open Database and relaxing it with the learned potential PET-OMat"}, "ground_state": {"method": "r²SCAN+rVV10", "program": "dft", "energy_above_hull_meV_per_atom": 2, "magnetic_order": "none"}, "notes_on_the_results": {"notes": ["HSE06 puts the conduction bottom at M, so the electrons' masses may differ from these."]}, "run_times": {"this_property": ["r²SCAN+rVV10 single point with band energies (8 atoms, 72 k-points, bands at 28 k-points): 9 s on 4 vCPUs (AMD EPYC).", "r²SCAN+rVV10 single point with band energies, 5 runs (8 atoms, 72 k-points): from 7 s (bands at 103 k-points) to 13 s (bands at 320 k-points) on 16 vCPUs (AMD EPYC), summing to 49 s.", "BoltzTraP2, band interpolation and Boltzmann transport (8 atoms, 4 bands, 453 irreducible k-points): 28 s on 4 vCPUs (AMD EPYC).", "Together these used 16 vCPU-minutes."]}}